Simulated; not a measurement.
{"formula": "Ca2Pt5Ga4", "space_group": "Fmmm", "property": "orbital make-up of the electronic states", "method": {"name": "r²SCAN, with Löwdin's projections of the states", "program": "our DFT code", "known_error": "In our tests on 61 crystals, our DFT code and VASP agreed within 0.05 eV on a centre and 1 point on a share nine times in ten, but another choice of orbitals often changes a share by 10 to 60% of itself, and typically moves a centre by 0.1 eV, or by 0.3 for an early metal's d and 0.7 for a metal's p."}, "notes": ["Our DFT code projects the states on free atoms' orbitals, made orthogonal by Löwdin's method, and our own script averages over energy, so counts and shares are approximate.", "A shell's centre is the mean energy of the middle 80% of its filled states, over all its element's atoms, and its marks are the means around their 10% and 90% points. Its count includes its share of the bonds, so a formally empty shell has one too.", "Energies are from the Fermi level, and states are counted down to −12 eV, or −17 for Ga 4s and Ga 4p. A shell may have gaps between its marks, so its centre is a mean and needn't be a level. Weight in a distant band can pull a mark far out, and the centre too.", "Densities of states are of both spins, and are converged to about 5%, except beside narrow peaks and in dips. Those at the Fermi level are averaged over about 0.1 eV, so beside a steep edge they take in its tail.", "The rest of the states lies in shells that aren't named, such as most elements' outer s, or in no orbital, as between the atoms. Most metals' empty p shells aren't projected on, so their neighbours' counts and shares take in part of that weight.", "The empty d shell of Ca is projected on for the shares, and not for the counts.", "The d shell of Ca is wide enough to take in part of the neighbours' states, so its weight at the Fermi level can be too high.", "These states are calculated without spin–orbit coupling, which would split Pt 5d."], "structure": {"cell": {"a": 5.631, "b": 9.569, "c": 15.367}, "sites": [["Ca", "8i", 0, 0, 0.378], ["Pt", "4a", 0, 0, 0], ["Pt", "8e", 0.25, 0.25, 0], ["Pt", "8f", 0.25, 0.25, 0.25], ["Ga", "16m", 0, 0.1605, 0.1292]], "relaxed_in": "r²SCAN", "starting_structure": "a calculated one from the Alexandria database"}, "values": {"filled_shells": {"Pt 5d": {"electrons_per_atom": 9.1, "centre_eV": -3.74, "lower_mark_eV": -5.9, "upper_mark_eV": -2.0}, "Ga 4s": {"electrons_per_atom": 1.3, "centre_eV": -7.12, "lower_mark_eV": -9.7, "upper_mark_eV": -1.8}, "Ga 4p": {"electrons_per_atom": 2.3, "centre_eV": -3.8, "lower_mark_eV": -7.3, "upper_mark_eV": -0.7}}, "states_at_the_fermi_level_per_eV_per_atom": 0.28, "mean_states_per_eV_per_atom_in_ranges_from_the_fermi_level": {"−1.5 to 0 eV": 0.35, "−0.3 to 0 eV": 0.31, "0 to 0.3 eV": 0.32, "0 to 1.5 eV": 0.4}, "shares_at_the_fermi_level_percent": {"Ga 4p": 38, "Pt 5d": 28, "Ca 3d": 14, "Ga 4s": 7, "the rest": 13}, "states_at_the_fermi_level_per_eV_per_atom_of_its_element": {"Ca 3d": 0.21, "Pt 5d": 0.17, "Ga 4s": 0.055, "Ga 4p": 0.29}}, "ground_state": {"method": "r²SCAN", "program": "our DFT code", "energy_above_hull_meV_per_atom": 38, "magnetic_order": "none"}, "notes_on_the_results": {"notes": ["Within 1.5 eV of the Fermi level the density of states, per eV and atom and averaged over about 0.1 eV, is highest (0.57) at −1.35 eV. It stays above half of that from −1.63 to −0.88 eV, which reaches beyond those 1.5 eV. Within 1.5 eV of the Fermi level it is lowest (0.25) at −0.80 eV."]}, "run_times": {"this_property": ["Our DFT code, r²SCAN single point with density of states, 2 runs (11 atoms, 8×8×8 k-mesh, 14×14×14 k-mesh for the density of states): 42 to 49 s each on 16 vCPUs (AMD EPYC).", "Of these, the runs added for the analysis of the shells (methods run: r²SCAN) used 11 vCPU-minutes.", "Of these, the runs added for the analysis of the Fermi level (methods run: r²SCAN) used 13 vCPU-minutes.", "A calculation may also rest on runs that weren't added for it."]}}